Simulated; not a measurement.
{"formula": "MnNiSb", "space_group": "F-43m", "property": "relaxed structure and ground state", "method": {"name": "BEEF-vdW", "program": "VASP 6.6.1", "in_general": "The crystal is relaxed with density functional theory in VASP, a plane-wave PAW code, using BEEF-vdW, a nonlocal van der Waals functional that was trained on molecules, solids and surfaces, with spin. DFT starts from a learned potential's guess (PET-MAD or PET-OMat) where that lies near the starting structure, and from the starting structure too where the guess goes far. A few collinear magnetic orders are tried wherever a moment survives, and the relaxation keeps the starting symmetry unless such an order lowers it. All this is at 0 K, for perfectly ordered crystals, without zero-point energy, spin–orbit coupling or a Hubbard U. VASP gives the energies, forces and stresses, and our own optimiser moves the atoms and the cell, with the stress corrected for the finite cutoff."}, "structure": {"cell": {"a": 5.964}, "sites": [["Mn", "4a", 0, 0, 0], ["Ni", "4c", 0.25, 0.25, 0.25], ["Sb", "4b", 0.5, 0.5, 0.5]], "relaxed_in": "BEEF-vdW", "starting_structure": "a measured one from the Crystallography Open Database", "before_relaxation": {"space_group": "F-43m", "cell": {"a": 5.927}, "sites": [["Mn", "4a", 0, 0, 0], ["Ni", "4c", 0.25, 0.25, 0.25], ["Sb", "4b", 0.5, 0.5, 0.5]]}}, "values": {"volume_Å3_per_atom": 17.68, "density_g_per_cm3": 7.37, "formation_energy_eV_per_atom": -0.225, "band_gap_eV": 0.0, "magnetic_order": "ferromagnetic", "net_spin_moment_μB_per_formula_unit": 4.01, "largest_atomic_spin_moment_μB": 3.74}, "measured": ["Measured at an unlisted temperature: a = 5.927 Å (Otto et al., Journal of Physics: Condensed Matter 1, 2341, 1989; COD 1538915). The relaxed volume is 1.9% larger."], "notes_on_the_results": {"notes": ["Relaxed MnNiSb: space group F-43m, 3 atoms in the primitive cell, 17.68 Å³ per atom, 7.37 g/cm³", "Neighbours: Mn has 4 Ni at 2.58 Å and 6 Sb at 2.98 Å. Ni has 4 Sb at 2.58 Å and 4 Mn at 2.58 Å. Sb has 4 Ni at 2.58 Å and 6 Mn at 2.98 Å.", "Formation energy: −0.225 eV per atom, from α-Mn (space group I-43m, taken as ferrimagnetic, unlike the real metal), ferromagnetic fcc Ni (space group Fm-3m) and rhombohedral Sb (space group R-3m).", "Magnetism: ferromagnetic, with a net moment of 4.01 μB per formula unit (μ₀M = 0.881 T). The moments within atomic spheres, whose radii are about 0.4 of each atom's shortest bond and so grow with it, are Mn 3.74, Ni 0.23, Sb −0.06 μB.", "This is the lowest state found from five collinear starts. On the structure relaxed from parallel spins, rougher runs with fewer k-points give the states these energies in meV per Mn, by the share of Mn–Mn pairs that are opposed: parallel, 0; 1/3 at 4.21 Å and 1/3 at 5.96 Å, +120; 2/3 at 4.21 Å and none at 5.96 Å, +149; 2/3 at 4.21 Å and 1/3 at 5.96 Å, +187. With each relaxed and with the full k-points, the best other state of short period lies 153 meV per Mn higher. An order that turns over less often, as with two layers up and two down, or unevenly, as with one spin in four, lies closer to parallel spins, at +120 meV per Mn in the rougher runs, but isn't counted as the best other state. The list leaves out further states, from +204 up.", "Band gap (BEEF-vdW): none, so it is a metal. The density of states at the Fermi level, averaged over about 0.1 eV, is 0.28 per eV per atom. Its spin polarisation is 82%, in favour of the majority spin. It is on the verge of being a half-metal, and isn't counted as one: the minority spin has a gap of 0.46 eV, with the Fermi level within 0.05 eV of its lower edge."]}, "run_times": {"this_calculation": ["VASP, BEEF-vdW single point, 8 runs (spin-polarised): from 18 s (3 atoms, 5×5×5 k-mesh, light settings) to 10 min (12 atoms, 128 k-points, light settings) on 16 vCPUs, summing to 26 min.", "The learned potential PET-OMat, finite-difference Hessian to precondition DFT's relaxation, 3 runs: from 9 s to 12 s (both of those: 3 atoms) on 4 vCPUs (Intel Xeon), summing to 30 s.", "VASP, BEEF-vdW relaxation, 3 runs (spin-polarised): from 96 s (3 atoms, 7×7×7 k-mesh, 3 steps) to 6.9 min (6 atoms, 245 k-points, 3 steps) on 16 vCPUs, summing to 14 min.", "VASP, BEEF-vdW single point with band energies (3 atoms, 13×13×13 k-mesh, bands at 117 k-points, spin-polarised): 97 s on 16 vCPUs (Intel Xeon).", "Together these used 11 vCPU-hours."]}}